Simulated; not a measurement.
{"series": "Loss of Br from InBrₙ as a radical, in the gas", "what_changes": "the number of ligands, n", "about": "These values are gathered from the members' own records, and the series may have further members that aren't given here. A pair of members is compared in the methods that have both. The methods disagree on it if two put it in opposite orders, each by more than any stated margin, and it's otherwise too close to tell if one is within that margin. Signs are counted likewise. A percentage is null where the mean size is within the margin. Agreement between methods doesn't show that they're right.", "quantities": [{"quantity": "the reaction's enthalpy at 298 K, in kJ/mol", "methods_and_checks": ["Single points, in Gaussian bases, on PBE0-D3(BJ) structures, with shared vibrational and spin–orbit terms. CCSD(T) is in a triple-zeta basis, with MP2's correction to quadruple zeta. A member may never have been made. The check that follows covers only the members that are marked as within it. On 36 measured main-group bond enthalpies (nearly all to H, halogens or alkyls, and none of them to Ga or In), ωB97M-V is off by a mean of 10 kJ/mol (3.1%), and passes the marks that were set beforehand."], "members": [{"member": "InBr3", "ωB97M-V": 300.7, "PBE0-D3(BJ)": 301.2, "r²SCAN-D4": 302.1, "ωB97M(2)": 310.7, "CCSD(T)": 306.2}, {"member": "InBr2", "ωB97M-V": 135.4, "PBE0-D3(BJ)": 150.9, "r²SCAN-D4": 162.0, "ωB97M(2)": 138.8, "CCSD(T)": 128.1}, {"member": "InBr", "note": "In has a degenerate ground state, whose spin–orbit lowering (about 19 kJ/mol to first order) is treated only roughly, and may be missed in part or wholly. Every method shares that error.", "ωB97M-V": 363.7, "PBE0-D3(BJ)": 373.0, "r²SCAN-D4": 379.5, "ωB97M(2)": 373.7, "CCSD(T)": 370.6}], "agreement": {"margin": 4.0, "all methods": {"on_each_member's_sign": {"agree": 3, "disagree": 0}, "on_each_pair's_order": {"agree": 3, "disagree": 0}}, "PBE0-D3(BJ) against ωB97M-V": {"on_each_member's_sign": {"agree": 3, "disagree": 0}, "on_each_pair's_order": {"agree": 3, "disagree": 0}, "mean_difference": 8.43, "mean_absolute_difference_as_percent_of_the_mean_size": 3.2, "mean_absolute_difference_in_changes_between_members_as_percent_of_their_mean_size": 6.6}, "r²SCAN-D4 against ωB97M-V": {"on_each_member's_sign": {"agree": 3, "disagree": 0}, "on_each_pair's_order": {"agree": 3, "disagree": 0}, "mean_difference": 14.6, "mean_absolute_difference_as_percent_of_the_mean_size": 5.5, "mean_absolute_difference_in_changes_between_members_as_percent_of_their_mean_size": 11.0}, "ωB97M(2) against ωB97M-V": {"on_each_member's_sign": {"agree": 3, "disagree": 0}, "on_each_pair's_order": {"agree": 3, "disagree": 0}, "mean_difference": 7.8, "mean_absolute_difference_as_percent_of_the_mean_size": 2.9, "mean_absolute_difference_in_changes_between_members_as_percent_of_their_mean_size": 2.9}, "CCSD(T) against ωB97M-V": {"on_each_member's_sign": {"agree": 3, "disagree": 0}, "on_each_pair's_order": {"agree": 3, "disagree": 0}, "mean_difference": 1.7, "mean_absolute_difference_as_percent_of_the_mean_size": 2.5, "mean_absolute_difference_in_changes_between_members_as_percent_of_their_mean_size": 6.2}}}, {"quantity": "the length of the bond that breaks, in Å", "methods_and_checks": ["Relaxed in PBE0-D3(BJ), in the DFT code. On 33 measured gas-phase bond lengths, PBE0-D3(BJ) is off by a mean of 0.009 Å (0.5%), and passes the marks that were set beforehand."], "members": [{"member": "InBr3", "PBE0-D3(BJ)": 2.436}, {"member": "InBr2", "PBE0-D3(BJ)": 2.501}, {"member": "InBr", "PBE0-D3(BJ)": 2.56}]}]}